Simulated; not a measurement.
{"step": "CH3CHO* → CH3CO* + H*", "face": "NiAl(100)", "about": "Part of a network of reactions for the thermal atomic layer deposition of NiAl on itself. The slab was cut from the crystal at rev-vdW-DF2's lattice (a = 2.881 Å), and is 8.6 Å thick, with its lowest 57% of atoms held and Al outermost. In rev-vdW-DF2 its surface energy is 26% above that of the lowest face that was tried, (110), at chemical potentials midway between those of the film's equilibria with its two neighbouring solids. In rev-vdW-DF2's tests of this slab with Cl, CO and an adatom, a finer k-mesh than the energies' moved an energy of adsorption by up to 0.02 eV (1.4%), a wider cell (where the site was the same) by 0.007 eV (0.4%), and more held layers by 0.03 eV (1.9%), where the percentages are of those energies' mean size.", "method": "Plane-wave PAW DFT in our DFT code. rev-vdW-DF2 made the structures and vibrations, from starts that learned potentials proposed, and r²SCAN+rVV10, optB88-vdW and RPBE are single points on those structures. optB88-vdW is close kin to rev-vdW-DF2, so their agreement shows little, and RPBE has no dispersion, so it binds large fragments too weakly. A star marks what is adsorbed. Each fragment is alone in its cell on a clean face, where a film that grows is crowded and rough. Energies are electronic, with no zero-point energy unless they say so. The slab is Al48Ni36, with its lowest 48 atoms held, in a cell of 1.00 nm² by 25 Å, with a dipole correction. Its k-mesh is 2×2 shifted for structures and 3×3 shifted for energies, which are extrapolated from a Gaussian smearing of 0.2 eV. Each energy had a search for lower electronic states. rev-vdW-DF2's also tested for a magnet, and the other methods have spin only where it found one. Wavenumbers are with the slab held still, so by the reduced mass the stretch of a bond to one of its atoms is too low, by up to about half where that atom is much the lighter. Reactants and products are each at their lowest found, and apart, from runs that aren't among those timed here. Free molecules and solids were relaxed in rev-vdW-DF2 too, in cells and meshes of their own, and each method has one cutoff for them and the slab. Atoms count as bonded within 1.22 times the sum of their covalent radii plus 0.1 Å, and hollows of different stacking aren't told apart.", "search": "The learned potential PET-MAD began 18 scans and 40 guesses with the bonds half made, and refined the lowest, which it also tried at 24 other places. Another learned potential climbed from 32 copies of the lowest tops. DFT tried 1 of the lowest paths, and a lower one may exist. Moves between sites and conformers are taken to be faster than the step. One calculator jumped between all these structures, which is the likely cause of any warning on its trajectory's energy.", "known_errors": ["Against 15 barriers of small molecules on Ru, Rh, Ir and NiAl, derived from measurements (three are those of functionals that match molecular beams, one of them RPBE), the mean absolute error was 0.41 eV (46% of the mean size) in rev-vdW-DF2, 0.50 (55%) in r²SCAN+rVV10, 0.35 (39%) in optB88-vdW and 0.16 (18%) in RPBE. On average rev-vdW-DF2 put the 7 from the gas 0.56 eV (77%) too low, the 5 splittings on the surface 0.29 eV (31%) too low and the 3 recombinations 0.28 eV (22%) too high. In rev-vdW-DF2, 29 differences between them of over 0.2 eV (0.87 on average) were 58% off, and 86% had the right sign. So rev-vdW-DF2 missed our pass mark (0.2 eV and 25%, with differences under 50% off and 85% right in sign). RPBE met it. Trends between faces are barely tested. No measured case had a halogen, a precursor or a large ligand, or was on Mo or a silicide.", "A random 162 steps were searched again on PET-MAD alone, about three times as hard and from another seed. In rev-vdW-DF2 its top was over 0.1 eV lower (about 14% of a typical barrier) in 24, and that much higher in 11. Only 10 of the lower ones were converged saddles that lead to the products, and those were at most 0.5 eV lower.", "As a test of the program alone, VASP made r²SCAN+rVV10 single points on the same structures for 1099 steps of smaller fragments without spin. Its barriers differed from our DFT code's by a mean 0.004 eV (0.6% of their mean size), and by at most 0.03."], "outcome": "The top is a saddle that was converged on DFT's forces, with a negative curvature along its mode. DFT relaxations from its two sides gave the structures before and after it. Those could stop at 0.05 eV/Å, so either may be a shelf and no true minimum.", "top_above_the_reactants_eV": {"rev-vdW-DF2": 0.6, "r²SCAN+rVV10": 0.62, "optB88-vdW": 0.63, "RPBE": 0.56, "range": "0.07 eV, 12% of their mean size (0.03 eV without RPBE)"}, "top_above_the_free_molecule_eV": {"rev-vdW-DF2": -1.87, "r²SCAN+rVV10": -2.06, "optB88-vdW": -1.96, "RPBE": -1.08, "range": "0.98 eV, 56% of their mean size (0.19 eV without RPBE)", "signs": "agree"}, "reaction_energy_eV": {"rev-vdW-DF2": -0.29, "r²SCAN+rVV10": -0.27, "optB88-vdW": -0.35, "RPBE": -0.24, "range": "0.11 eV, 38% of their mean size (0.08 eV without RPBE)", "signs": "agree"}, "rates": {"about": "By transition-state theory, at kT/h over the highest in free energy of the top and the two sides, with no tunnelling, diffusion or count of equivalent paths. Where two fragments meet, a constant is per site, and is to be multiplied by both coverages. The adsorbate's atoms vibrate harmonically on a rigid slab, with imaginary modes and those under 50 cm⁻¹ raised to that, which understates the entropy of what is loosely bound.", "°C": [200, 300, 400], "forward": {"rev-vdW-DF2_zero_point_change_to_the_top_eV": -0.16, "rev-vdW-DF2_prefactor_over_the_top_at_300_°C_per_s": "1.1e+13", "log10_rate_constant_per_s": {"rev-vdW-DF2": [8.2, 9.1, 9.8], "r²SCAN+rVV10": [8.0, 9.0, 9.6], "optB88-vdW": [7.9, 8.9, 9.6], "RPBE": [8.7, 9.5, 10.1], "range": [0.8, 0.6, 0.5], "range_without_RPBE": [0.3, 0.2, 0.2]}}, "backward": {"rev-vdW-DF2_zero_point_change_to_the_top_eV": -0.01, "rev-vdW-DF2_prefactor_over_the_top_at_300_°C_per_s": "1.2e+13", "log10_rate_constant_per_s": {"rev-vdW-DF2": [3.6, 5.3, 6.5], "r²SCAN+rVV10": [3.7, 5.4, 6.5], "optB88-vdW": [2.7, 4.5, 5.8], "RPBE": [4.6, 6.1, 7.2], "range": [1.9, 1.6, 1.4], "range_without_RPBE": [1.0, 0.9, 0.7]}}, "from_the_gas": {"about": "Of an ideal gas that is trapped at every collision, and then either leaves or takes this step, on 15 sites a nm².", "collisions_per_site_and_s_at_10_Pa": [12000.0, 11000.0, 10000.0], "log10_chance_per_collision": {"rev-vdW-DF2": [0.0, 0.0, 0.0], "r²SCAN+rVV10": [0.0, 0.0, 0.0], "optB88-vdW": [0.0, 0.0, 0.0], "RPBE": [0.0, 0.0, 0.0], "range": [0.0, 0.0, 0.0], "range_without_RPBE": [0.0, 0.0, 0.0]}}}, "in_rev-vdW-DF2": {"apart": {"CH3CHO*": "C to 1 Al; O to 2 Al", "CH3CO*": "C to 2 Al; O to 2 Al", "H*": "H to 1 Al"}, "along_the_path": {"before": {"eV_against_the_top_on_the_structures_mesh": -0.49, "parting_C5–H6_Å": 1.11, "bonded": "C to 1 Al; O to 1 Al"}, "top": {"eV_against_the_top_on_the_structures_mesh": 0.0, "parting_C5–H6_Å": 1.71, "bonded": "C to 1 Al; H to 1 Al; O to 1 Al"}, "after": {"eV_against_the_top_on_the_structures_mesh": -0.25, "parting_C5–H6_Å": 2.91, "bonded": "C to 1 Al; H to 1 Al; O to 1 Al"}}, "at_the_top": {"bonds_to_the_slab_Å": {"C5–Al(s)": [2.04], "H6–Al(s)": [1.72], "O7–Al(s)": [1.85]}, "own_bonds_Å": {"C1–H2": 1.1, "C1–H3": 1.1, "C1–H4": 1.1, "C1–C5": 1.5, "C5–O7": 1.32}, "bader_charge_e": -1.63, "bader_charges_e": {"C1": 0.02, "H2": 0.03, "H3": 0.01, "H4": 0.03, "C5": 0.13, "H6": -0.53, "O7": -1.32}, "work_function_eV": {"clean": 4.22, "with_it": 4.05}, "largest_move_of_a_slab_atom_Å": 0.13, "wavenumbers_cm-1": "621i 110 159 182 225 261 355 435 594 743 911 970 1110 1217 1332 1405 1412 1421 2917 2983 3028", "structure_Å": "C1 0.00 0.00 3.21; H2 -0.87 0.60 3.53; H3 -0.29 -1.06 3.24; H4 0.82 0.19 3.91; C5 0.35 0.44 1.82; H6 1.49 -0.81 1.55; O7 1.01 1.58 1.76; Al(s) -0.51 -0.03 0.03; Al(s) 1.92 -1.52 0.05; Al(s) 1.15 2.31 0.06"}}, "notes": ["No barrier was sought between the gas and its adsorbed state."], "run_times": ["a search for a fragment's poses with the learned potential PET-MAD (91 atoms): 425 s on 16 vCPUs (AMD EPYC).", "a search for a step's saddles with the learned potential PET-MAD (91 atoms): 1,285 s on 16 vCPUs (Intel Xeon).", "rev-vdW-DF2 search for a saddle and its ends in our DFT code, with the learned potential PET-MAD choosing the steps (91 atoms): 506 s on 16 vCPUs (Intel Xeon).", "rev-vdW-DF2 relaxation of a slab in our DFT code (84 atoms): 53 s on 16 vCPUs (Intel Xeon).", "rev-vdW-DF2 single point on a slab in our DFT code, with a search for lower electronic states, 3 runs (84 to 91 atoms): 25 to 516 s each on 16 vCPUs (AMD EPYC, Intel Xeon).", "r²SCAN+rVV10 single point on a slab in our DFT code, with a search for lower electronic states, 2 runs (84 to 91 atoms): 115 to 214 s each on 16 vCPUs (AMD EPYC, Intel Xeon).", "optB88-vdW single point on a slab in our DFT code, with a search for lower electronic states, 2 runs (84 to 91 atoms): 37 to 83 s each on 16 vCPUs (AMD EPYC).", "RPBE single point on a slab in our DFT code, with a search for lower electronic states, 2 runs (84 to 91 atoms): 50 to 58 s each on 16 vCPUs (Intel Xeon).", "searches for saddles and their ends with a learned potential, and not DFT (91 atoms): 17 s on one shared H100.", "rev-vdW-DF2 force constants of an adsorbate by finite differences in our DFT code, 2 runs (91 atoms): 185 to 457 s each on 16 vCPUs (AMD EPYC)."]}